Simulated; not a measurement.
{"formula": "TiC", "space_group": "Fm-3m", "property": "the elastic constants, and the bulk, shear and Young's moduli", "method": {"name": "small strains, starting from the crystal as relaxed in LAK", "program": "VASP 6.6.1", "run_in": "LAK", "as_run": ["VASP strained the relaxed crystal, in LAK."], "in_general": "The cell is strained slightly along each independent direction, its atoms are relaxed, and the elastic constants are read from the stresses, in the ground state's own method and magnetic order. The moduli are Hill's means for a dense polycrystal at 0 K. They say how a perfect crystal gives at first, and nothing of when it yields or breaks. Our DFT code, VASP or ABINIT gives the forces and stresses, and our own scripts fit the constants to them. Outside our DFT code they also relax the atoms, and they correct VASP's stress for its cutoff."}, "notes": ["VASP strained the relaxed crystal, in LAK."], "structure": {"cell": {"a": 4.353}, "sites": [["Ti", "4a", 0, 0, 0], ["C", "4b", 0.5, 0.5, 0.5]], "relaxed_in": "LAK", "starting_structure": "a measured one from the Crystallography Open Database"}, "values": {"bulk_modulus_in_GPa": 261, "shear_modulus_in_GPa": 196, "Young's_modulus_in_GPa": 470}, "notes_on_the_results": {"notes": ["Elastic constants in GPa (atoms relaxed under strains of about 2%): C₁₁ = 534, C₁₂ = 125, C₄₄ = 190.", "A polycrystal, by Hill's mean: bulk modulus 261 GPa, shear modulus 196 GPa, Young's modulus 470 GPa, Poisson's ratio 0.20."]}, "run_times": {"this_calculation": ["The learned potential PET-OMat, finite-difference Hessian to precondition DFT's relaxation, 2 runs (2 atoms): 1 s each on 4 vCPUs (AMD EPYC).", "VASP, LAK relaxation in a fixed cell for the elastic constants, 2 runs (2 atoms, 26×26×26 k-mesh, 1 step): 2.6 to 2.7 min each on 16 vCPUs (AMD EPYC).", "Together these used 85 vCPU-minutes."]}}